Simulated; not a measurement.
{"formula": "Sn3GeBr8", "space_group": "R-3m", "property": "spin–orbit splittings at the band edges", "method": {"name": "r²SCAN with spin–orbit coupling", "program": "dft", "known_error": "In our tests on 11 semiconductors with no atom heavier than tellurium, r²SCAN's split-off energies were typically 5% under the measured ones (in Carrier and Wei, arXiv:cond-mat/0403409), while its gaps are usually too narrow, and its spin splittings have had only one test against measurement (Sakano et al., arXiv:1205.3005)."}, "notes": ["The bands, and so the gap, were made self-consistent with spin–orbit coupling, with no atom moved.", "The crystal has an inversion, which with time reversal keeps every level twofold, so no band's spins are split.", "Coordinates of k are in the reciprocal axes of the conventional cell.", "The remaining notes are on the crystal's structure and ground state.", "The gap of a halide in r²SCAN+rVV10 is typically 25 to 35% too narrow, by our tests."], "values": {"r²SCAN_gap_without_the_coupling_eV": 2.21, "r²SCAN_gap_with_the_coupling_eV": 2.17, "valence_top_at": "zone-boundary point k = (0, 0.5, 1)", "conduction_bottom_at": "zone-boundary point k = (0, 0, 1.5)", "valence_spin_splitting_meV": 0, "valence_spin_splitting_coefficient_α_eV_Å": 0, "conduction_spin_splitting_meV": 0, "conduction_spin_splitting_coefficient_α_eV_Å": 0}, "structure": {"cell": {"a": 8.463, "c": 19.041}, "sites": [["Sn", "9d", 0.5, 0, 0.5], ["Ge", "3b", 0, 0, 0.5], ["Br", "6c", 0, 0, 0.2554], ["Br", "18h", 0.1582, 0.8418, 0.586]], "relaxed_in": "r²SCAN+rVV10", "starting_structure": "a calculated one from the Alexandria database"}, "ground_state": {"method": "r²SCAN+rVV10", "program": "dft", "energy_above_hull_meV_per_atom": 49, "magnetic_order": "none"}, "notes_on_the_results": {"notes": ["Without the coupling, neither edge is a threefold level that lies clear of the other bands, so no split-off energy is given."]}, "run_times": {"this_property": ["r²SCAN single point, 2 runs (12 atoms): 7 s (3×3×3 k-mesh) and 11 s (98 k-points) on 4 vCPUs (Intel Xeon).", "r²SCAN single point with band energies, 3 runs (12 atoms, 3×3×3 k-mesh): from 13 s (bands at 30 k-points) to 27 s (bands at 36 k-points) on 4 vCPUs (Intel Xeon), summing to 61 s.", "r²SCAN+SOC single point with band energies (12 atoms, 3×3×3 k-mesh, with a search for the band edges over many further k-points): 7 s on 16 vCPUs (AMD EPYC).", "Together these used 7.1 vCPU-minutes."]}}